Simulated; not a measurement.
{"title": "PH₃(g) → PH₂* + H*, at two bonded surface atoms (bare Ga and bare N) on GaAs(110)", "sort": "dissociative adsorption", "process": "epitaxy on GaAs from the vapour, or its doping, pretreatment or contamination", "equation": "PH₃(g) → PH₂* + H*", "surface": "GaAs(110): unreconstructed, and the face of cleavage rather than the usual one of growth. It is clean. The site is two bonded surface atoms (Ga and N), which are bare. In the equation, * marks a group on the surface.", "molecules": ["phosphine"], "series": [{"series": "dissociative adsorption, as the site's atoms change (reaction: PH₃(g) → PH₂* + H*; crystal: GaAs; face: (110); cover of the other sites: none; site: two bonded surface atoms)", "what_changes": "the site's atoms", "here": "at two bonded surface atoms (bare Ga and bare N)"}, {"series": "dissociative adsorption, as the reaction changes (crystal: GaAs; face: (110); cover of the other sites: none; at two bonded surface atoms (bare Ga and bare N))", "what_changes": "the reaction", "here": "PH₃(g) → PH₂* + H*"}], "method": {"slab": "The slab has 5 atomic layers, and was built at the bulk's r²SCAN+rVV10 lattice constants. Its lowest layer is held, as is the underside's ending of H. The top's reconstruction and cover were chosen, and weren't tested against others. For this record DFT relaxed all but the 24 held atoms of the slab's 72 (Ga₃₀As₂₉NH₁₂), in a periodic cell of 11.98 by 11.30 Å at 90° (1.35 nm²) that is 25 Å high.", "dft": "Plane-wave PAW DFT in our DFT code, with a cutoff of 510 eV (around which the plane waves fade out), a 2×2 mesh of k-points shifted from Γ by 0.5 and 0.5 of a step, Gaussian smearing of 0.02 eV and a dipole correction. Each gas is one molecule in a box, at the same cutoff. Structures were converged on r²SCAN+rVV10's own forces, to 0.03 eV/Å unless a doubt says otherwise, by our optimiser, in which a learned potential only chooses the next point. Each energy is then a single point with a search for lower electronic states, magnetic ones included. The values in HSE06-D3(BJ), rev-vdW-DF2, RPBE and ωB97M-V are such single points on r²SCAN+rVV10's structures, and not those methods' own minima or saddles. RPBE has no dispersion term, so can put a state that dispersion binds, as it does a large adsorbed molecule, far too high.", "search": "Paths were searched with the potential PET-MAD (PET-MAD-S 1.6, learned from r²SCAN without spin), with D3(BJ) added. From 2 choices of reacting atoms it relaxed 102 poses with the bonds half made, tried to climb from 16 of them to saddles, and drove the bonds from 10 other starts, and found 14 paths, repeats included. The choices were of these sorts: PH₂ goes to the Ga atom and H to the N atom; PH₂ goes to the N atom and H to the Ga atom. 4 of the lowest paths were then tried in DFT. The record gives one that runs downhill from the gas if there is one, and otherwise the lowest, preferring those without side reactions. Each saddle has a negative curvature in DFT, and was followed down on both sides. A lower path, or another reaction altogether, may exist. Any barrier between the gas and the path's start wasn't searched for in DFT.", "zero_point_terms": "They are harmonic, from the vibrations of 10 atoms at and around the reacting bonds, with all the others held. Each is for r²SCAN+rVV10's own states, and needn't suit a method whose value is between others.", "warnings": "The optimiser's points go through the program's interface for dynamics, which can warn of a trajectory's energy whenever the search jumps to an unrelated structure. A real change of electronic state at a given structure shows against its single point, and is then listed as a doubt."}, "known_errors": ["This sort of step missed our check against measurements. Against 3 measured activation energies of hydrides' and HCl's sticking on Si(001) and Ge(001), with zero-point terms added and the lowest of our mechanisms for each, r²SCAN+rVV10 was off by 0.33 eV on average (98% of their mean size), and too low in each. On the same structures the error was 0.26 eV (77%) in HSE06-D3(BJ), 0.21 eV (62%) in rev-vdW-DF2, 0.19 eV (57%) in RPBE. An apparent activation energy of sticking is only a rough measure of the saddle's energy from the gas.", "In 94 random steps of this kind, a second search with two to four times the tries found a path more than 0.1 eV lower, or one with no barrier, in 6, where barriers averaged 1.0 eV. Six slower ones hadn't ended, and neither search can find a mechanism that wasn't among its routes.", "On our structures, mostly of non-metals, VASP's single points repeated 133 of r²SCAN+rVV10's barriers to 0.008 eV on average (1% of their mean size), and 159 reaction energies to 0.012 eV (1%). A finer k-mesh moved such values by under 0.01 eV on average (under 1%), and by 0.17 eV at most.", "Energies are electronic ones, extrapolated to no smearing, with no zero-point, thermal or entropy terms and no spin–orbit coupling. They hold for this slab and coverage, and the slab's size wasn't varied for this case."], "reacting_bonds": {"site_and_mechanism": "PH₂ goes to the Ga atom and H to the N atom", "bonds_to_form": ["P73–Ga5", "H74–N2"], "bonds_to_break": ["P73–H74"]}, "outcome": "One saddle was found on the path.", "values": [{"quantity": "barrier", "definition": "The energy of the saddle less that of the path's start.", "eV": {"r²SCAN+rVV10": 0.98, "HSE06-D3(BJ)": 1.02, "rev-vdW-DF2": 0.92, "RPBE": 0.91, "ωB97M-V": 1.17}, "agreement": "The slab's 4 methods with dispersion span 0.25 eV, or 26% of r²SCAN+rVV10's value.", "zero_point_term_to_add_eV": {"r²SCAN+rVV10": -0.09}}, {"quantity": "saddle's energy from the gas", "definition": "The energy of the saddle less that of the reactants apart. It's negative where the saddle lies below the gas's level.", "eV": {"r²SCAN+rVV10": 0.14, "HSE06-D3(BJ)": 0.07, "rev-vdW-DF2": 0.26, "RPBE": 0.7, "ωB97M-V": 0.38}, "agreement": "The slab's 4 methods with dispersion agree on the sign, and span 0.31 eV, or 221% of r²SCAN+rVV10's value. RPBE, without dispersion, has the same sign as r²SCAN+rVV10.", "zero_point_term_to_add_eV": {"r²SCAN+rVV10": -0.02}}, {"quantity": "reverse barrier", "definition": "The energy of the saddle less that of the path's end.", "eV": {"r²SCAN+rVV10": 1.77, "HSE06-D3(BJ)": 1.86, "rev-vdW-DF2": 1.72, "RPBE": 1.76, "ωB97M-V": 2.06}, "agreement": "The slab's 4 methods with dispersion span 0.34 eV, or 19% of r²SCAN+rVV10's value.", "zero_point_term_to_add_eV": {"r²SCAN+rVV10": -0.15}}, {"quantity": "adsorption energy", "definition": "The energy of the path's start less that of the reactants apart. It's negative where the gas binds, before it reacts. Only places near the reacting sites were searched.", "eV": {"r²SCAN+rVV10": -0.84, "HSE06-D3(BJ)": -0.95, "rev-vdW-DF2": -0.67, "RPBE": -0.22, "ωB97M-V": -0.79}, "agreement": "The slab's 4 methods with dispersion agree on the sign, and span 0.28 eV, or 33% of r²SCAN+rVV10's value. RPBE, without dispersion, has the same sign as r²SCAN+rVV10.", "zero_point_term_to_add_eV": {"r²SCAN+rVV10": 0.08}}, {"quantity": "reaction energy", "definition": "The energy of the path's end less that of the reactants apart. It's negative where the step releases energy. The product is the minimum in which this path ends, and may not be the lowest.", "eV": {"r²SCAN+rVV10": -1.63, "HSE06-D3(BJ)": -1.8, "rev-vdW-DF2": -1.46, "RPBE": -1.06, "ωB97M-V": -1.68}, "agreement": "The slab's 4 methods with dispersion agree on the sign, and span 0.34 eV, or 21% of r²SCAN+rVV10's value. RPBE, without dispersion, has the same sign as r²SCAN+rVV10.", "zero_point_term_to_add_eV": {"r²SCAN+rVV10": 0.13}}, {"quantity": "reaction energy to the lowest product found", "definition": "The same equation's energy, to the lowest product of a separate search over sites and conformers, which a learned potential proposed and DFT relaxed. No path to that product was calculated. This case's series take this value. Its route or site, before it relaxed: PH₂ goes to the Ga atom and H to the N atom. In it N2 is bonded to H74, Ga14, Ga4 and Ga5; Ga5 is bonded to N2, As17, P73 and As3; P73 is bonded to H76, H75, Ga4 and Ga5; H74 is bonded to N2.", "eV": {"r²SCAN+rVV10": -2.0, "HSE06-D3(BJ)": -2.19, "rev-vdW-DF2": -1.78, "RPBE": -1.32, "ωB97M-V": -1.97}, "agreement": "The slab's 4 methods with dispersion agree on the sign, and span 0.41 eV, or 20% of r²SCAN+rVV10's value. RPBE, without dispersion, has the same sign as r²SCAN+rVV10."}], "rate_constants": {"about": "log₁₀ of rates in s⁻¹ over one saddle at one site, by harmonic transition-state theory. Each takes its method's energies, and r²SCAN+rVV10's quantum vibrations of the atoms that the zero-point terms cover, with those under 50 cm⁻¹ raised to that. The spread is that of the methods with dispersion. It isn't the whole error, since tunnelling, other paths, anharmonic motion and the other atoms' entropy are left out. None is given where a barrier is too low for the theory, or from a molecule that the method binds by under 3kT. They haven't been checked against measurements, and aren't rates of growth or etching.", "tables": [{"of": "From the gas over the saddle. It's for a free site and an ideal gas at 1 Torr, and holds while adsorbed molecules mostly desorb again. None is given where they would mostly fill the site.", "rates": [{"celsius": 400, "log10_per_second": {"r²SCAN+rVV10": 1.4, "HSE06-D3(BJ)": 1.9, "rev-vdW-DF2": 0.5, "RPBE": -2.8, "ωB97M-V": -0.4}, "spread_in_decades": 2.3}, {"celsius": 550, "log10_per_second": {"r²SCAN+rVV10": 1.7, "HSE06-D3(BJ)": 2.1, "rev-vdW-DF2": 1.0, "RPBE": -1.7, "ωB97M-V": 0.2}, "spread_in_decades": 1.9}, {"celsius": 700, "log10_per_second": {"r²SCAN+rVV10": 1.9, "HSE06-D3(BJ)": 2.3, "rev-vdW-DF2": 1.3, "RPBE": -1.0, "ωB97M-V": 0.7}, "spread_in_decades": 1.6}]}, {"of": "From the path's start over the saddle. The molecule can desorb instead, so this doesn't rank gases by how readily they react.", "rates": [{"celsius": 400, "log10_per_second": {"r²SCAN+rVV10": 5.9, "HSE06-D3(BJ)": 5.5, "rev-vdW-DF2": 6.3, "RPBE": null, "ωB97M-V": 4.4}, "spread_in_decades": 1.9}, {"celsius": 550, "log10_per_second": {"r²SCAN+rVV10": 7.1, "HSE06-D3(BJ)": 6.8, "rev-vdW-DF2": 7.4, "RPBE": null, "ωB97M-V": 5.9}, "spread_in_decades": 1.5}, {"celsius": 700, "log10_per_second": {"r²SCAN+rVV10": 8.0, "HSE06-D3(BJ)": 7.7, "rev-vdW-DF2": 8.2, "RPBE": null, "ωB97M-V": 7.0}, "spread_in_decades": 1.2}]}, {"of": "Backwards from the path's end over the saddle.", "rates": [{"celsius": 400, "log10_per_second": {"r²SCAN+rVV10": 0.6, "HSE06-D3(BJ)": -0.1, "rev-vdW-DF2": 1.0, "RPBE": 0.7, "ωB97M-V": -1.5}, "spread_in_decades": 2.5}, {"celsius": 550, "log10_per_second": {"r²SCAN+rVV10": 2.9, "HSE06-D3(BJ)": 2.3, "rev-vdW-DF2": 3.2, "RPBE": 2.9, "ωB97M-V": 1.1}, "spread_in_decades": 2.1}, {"celsius": 700, "log10_per_second": {"r²SCAN+rVV10": 4.5, "HSE06-D3(BJ)": 4.0, "rev-vdW-DF2": 4.7, "RPBE": 4.5, "ωB97M-V": 3.0}, "spread_in_decades": 1.7}]}]}, "states": {"about": "All of these are r²SCAN+rVV10's, unless a key names another method. An atom's number is its place in the cell, and a bonded neighbour is any atom within about 1.3 times the sum of the covalent radii, which at a saddle can be a mere contact. Energies count from the surface before the step, with any arriving gas far away. An imaginary wavenumber is from DFT's curvature along a direction that the optimiser's model gave, so its size is a lower limit. Stiff vibrations are the harmonic ones above 1300 cm⁻¹, of the atoms around the reacting bonds alone. A slab's gap and edges are those of the whole thin slab at its k-points, surface states and underside included, so they aren't the material's own. Those points omit Γ, so they can overstate even the slab's gap, and serve only to compare states. Where a molecule has no bound empty level, its LUMO is a state of its box. The dipole is the whole cell's, and is positive where its positive end is on top.", "in_order": [{"state": "the surface before the step", "is": "a minimum", "bonded_neighbours_Å": {"N2": "Ga5 1.89, Ga4 1.89, Ga14 1.93", "Ga5": "N2 1.89, As17 2.43, As3 2.51"}, "bader_charges_e": {"N2": -1.53, "Ga5": 1.0}, "gap_eV": {"r²SCAN+rVV10": 1.73, "HSE06-D3(BJ)": 2.12}, "band_edges_from_the_vacuum_eV": {"r²SCAN+rVV10": {"highest_filled": -5.34, "lowest_empty": -3.61}, "HSE06-D3(BJ)": {"highest_filled": -5.51, "lowest_empty": -3.39}}, "dipole_e_Å": -0.04}, {"state": "the arriving gas", "is": "a molecule of PH₃", "lengths_Å": {"P73–H74": 1.42}, "stiff_vibrations_per_cm": [2395, 2403, 2405], "bonded_neighbours_Å": {"P73": "H74 1.42, H75 1.42, H76 1.42", "H74": "P73 1.42"}, "bader_charges_e": {"P73": 1.52, "H74": -0.51}, "homo_lumo_gap_eV": {"r²SCAN+rVV10": 6.77, "HSE06-D3(BJ)": 6.92}}, {"state": "the path's start", "is": "a minimum", "energy_eV": -0.84, "lengths_Å": {"P73–Ga5": 2.5, "H74–N2": 4.11, "P73–H74": 1.41}, "stiff_vibrations_per_cm": [2433, 2457, 2461], "bonded_neighbours_Å": {"N2": "Ga4 1.89, Ga14 1.91, Ga5 1.92", "Ga5": "N2 1.92, As17 2.46, As3 2.56, P73 2.50", "P73": "H76 1.41, H75 1.41, H74 1.41, Ga5 2.50", "H74": "P73 1.41"}, "bader_charges_e": {"N2": -1.54, "Ga5": 1.05, "P73": 1.61, "H74": -0.5, "sum over the atoms from the gas": 0.14}, "gap_eV": {"r²SCAN+rVV10": 1.73, "HSE06-D3(BJ)": 2.13}, "dipole_e_Å": 0.39}, {"state": "the saddle", "is": "a saddle", "energy_eV": 0.14, "lengths_Å": {"P73–Ga5": 2.4, "H74–N2": 1.54, "P73–H74": 1.59}, "angles_deg": {"H74–P73–Ga5": 70, "P73–H74–N2": 124}, "imaginary_wavenumber_per_cm": 1207, "stiff_vibrations_per_cm": [1529, 2422, 2457], "bonded_neighbours_Å": {"N2": "Ga4 1.93, Ga14 1.94, Ga5 2.08", "Ga5": "N2 2.08, P73 2.40, As17 2.43, As3 2.53", "P73": "H75 1.41, H76 1.41, H74 1.59, Ga5 2.40", "H74": "P73 1.59"}, "bader_charges_e": {"N2": -1.47, "Ga5": 0.97, "P73": 0.9, "H74": 0.16, "sum over the atoms from the gas": 0.08}, "gap_eV": {"r²SCAN+rVV10": 1.77, "HSE06-D3(BJ)": 2.16}, "dipole_e_Å": 0.19}, {"state": "the path's end", "is": "a minimum", "energy_eV": -1.63, "lengths_Å": {"P73–Ga5": 2.34, "H74–N2": 1.03, "P73–H74": 3.16}, "stiff_vibrations_per_cm": [2337, 2373, 3382], "bonded_neighbours_Å": {"N2": "H74 1.03, Ga4 1.99, Ga14 1.99, Ga5 2.17", "Ga5": "N2 2.17, P73 2.34, As17 2.47, As3 2.56", "P73": "H76 1.42, H75 1.43, Ga5 2.34", "H74": "N2 1.03"}, "bader_charges_e": {"N2": -1.4, "Ga5": 0.93, "P73": 0.69, "H74": 0.36, "sum over the atoms from the gas": 0.05}, "gap_eV": {"r²SCAN+rVV10": 1.76, "HSE06-D3(BJ)": 2.15}, "dipole_e_Å": -0.19}]}, "structures": {"about": "Positions in Å of the reacting groups and the atoms that hold them, with the vacuum along +z. The slab is periodic in its plane, so two bonded atoms may be printed a cell apart. The minima and saddles are r²SCAN+rVV10's.", "the path's start": "N2 3.95 1.39 14.71; As3 7.84 1.14 15.46; Ga4 2.24 2.17 14.70; Ga5 5.64 2.30 14.87; Ga14 4.00 0.04 13.36; As17 5.96 4.12 13.25; P73 5.40 3.54 17.02; H74 5.71 2.77 18.16; H75 4.21 4.16 17.45; H76 6.31 4.61 17.19", "the saddle": "N2 3.94 1.39 14.75; As3 7.89 1.13 15.44; Ga4 2.19 2.20 14.63; Ga5 5.75 2.38 14.92; Ga14 4.00 0.03 13.37; As17 5.95 4.14 13.26; P73 4.80 2.57 17.11; H74 4.07 1.42 16.29; H75 3.85 3.59 17.30; H76 5.42 2.49 18.38", "the path's end": "N2 3.90 1.35 14.71; As3 7.87 1.13 15.47; Ga4 2.12 2.23 14.66; Ga5 5.71 2.45 15.15; Ga14 4.00 0.02 13.23; As17 5.95 4.08 13.31; P73 5.00 3.16 17.26; H74 3.85 0.76 15.56; H75 3.95 3.96 16.71; H76 5.89 4.26 17.32"}, "run_times": ["relaxations with the learned potential PET-MAD and D3(BJ) (72 atoms): 24 s on 8 vCPUs (Intel Xeon).", "search for the step's paths with the learned potential PET-MAD and D3(BJ) (76 atoms): 1,921 s on 16 vCPUs (AMD EPYC).", "r²SCAN+rVV10 relaxation in our DFT code, with the learned potential PET-MAD choosing the steps, 4 runs (72 to 76 atoms): 66 to 94 s each on 16 vCPUs (AMD EPYC, Intel Xeon).", "r²SCAN+rVV10 single point in our DFT code, with a search for lower electronic states, 7 runs (72 to 76 atoms): 119 to 192 s each on 16 vCPUs (AMD EPYC, Intel Xeon).", "r²SCAN+rVV10 relaxation of a molecule in our DFT code, with the learned potential PET-MAD choosing the steps, 2 runs (4 atoms): 12 to 22 s each on 8 vCPUs (AMD EPYC).", "r²SCAN+rVV10 single point of a molecule in our DFT code, with a search for lower electronic states (4 atoms): 16 s on 8 vCPUs (AMD EPYC).", "r²SCAN+rVV10 search for saddles and their ends in our DFT code, with the learned potential PET-MAD choosing the steps (76 atoms): 1,281 s on 16 vCPUs (AMD EPYC).", "rev-vdW-DF2 single point of a molecule in our DFT code, with a search for lower electronic states (4 atoms): 9 s on 8 vCPUs (AMD EPYC).", "RPBE single point of a molecule in our DFT code, with a search for lower electronic states (4 atoms): 6 s on 8 vCPUs (AMD EPYC).", "HSE06-D3(BJ) single point of a molecule in our DFT code, with a search for lower electronic states (4 atoms): 10 s on 8 vCPUs (AMD EPYC).", "ωB97M-V single point of a molecule in our DFT code, with a search for lower electronic states (4 atoms): 29 s on 8 vCPUs (AMD EPYC).", "rev-vdW-DF2 single point in our DFT code, with a search for lower electronic states, 2 runs (72 to 76 atoms): 85 to 169 s each on 16 vCPUs (AMD EPYC, Intel Xeon).", "RPBE single point in our DFT code, with a search for lower electronic states, 2 runs (72 to 76 atoms): 88 to 126 s each on 16 vCPUs (Intel Xeon).", "HSE06-D3(BJ) single point in our DFT code, with a search for lower electronic states (72 atoms): 613 s on 16 vCPUs (AMD EPYC).", "ωB97M-V single point in our DFT code, with a search for lower electronic states (72 atoms): 2,434 s on 16 vCPUs (AMD EPYC).", "rev-vdW-DF2 single points on 3 structures in our DFT code, with a search for lower electronic states (76 atoms): 468 s on 16 vCPUs (Intel Xeon).", "RPBE single points on 3 structures in our DFT code, with a search for lower electronic states (76 atoms): 209 s on 16 vCPUs (AMD EPYC).", "HSE06-D3(BJ) single points on 3 structures in our DFT code, with a search for lower electronic states (76 atoms): 3,554 s on 16 vCPUs (Intel Xeon).", "ωB97M-V single points on 3 structures in our DFT code, with a search for lower electronic states (76 atoms): 7,167 s on 16 vCPUs (AMD EPYC).", "r²SCAN+rVV10 force constants by finite differences in our DFT code, 4 runs (72 to 76 atoms): 863 to 1,786 s each on 16 vCPUs (AMD EPYC, Intel Xeon).", "r²SCAN+rVV10 force constants by finite differences in our DFT code (4 atoms): 36 s on 8 vCPUs (AMD EPYC).", "search for the lowest product with the learned potential PET-MAD and D3(BJ) (76 atoms): 202 s on 16 vCPUs (Intel Xeon).", "HSE06-D3(BJ) single point in our DFT code, with a search for lower electronic states (76 atoms): 24 s on one H100.", "ωB97M-V single point in our DFT code, with a search for lower electronic states (76 atoms): 62 s on one H100."]}